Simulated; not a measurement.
{"series": "on β-Si₃N₄(0001) with 6.0 NH₂ and 6.0 NH per nm²: a precursor of Al binds at N–H and loses Cl as HCl", "what_changes": "the rest of the precursor", "about": "These values are gathered from the members' own records, and the series may have further members that aren't given here. A pair of members is compared in the methods that have both. The methods disagree on it if two put it in opposite orders, each by more than any stated margin, and it's otherwise too close to tell if one is within that margin. Signs are counted likewise. A percentage is null where the mean size is within the margin. Agreement between methods doesn't show that they're right.", "quantities": [{"quantity": "the barrier from the lowest earlier minimum on the surface to the saddle, in eV", "methods_and_checks": [{"for": ["AlMe₂Cl monomer"], "about": "Plane-wave PAW DFT on slabs in VASP 6.6.1, with no zero-point terms. A learned potential proposed the structures, r²SCAN+rVV10 converged them, and any other method is a single point on those. This sort of step missed our check against measurements. Against 4 measured apparent activation energies, of silanes with silica's OH and of water with Al–CH₃, with zero-point terms added, r²SCAN+rVV10 was off by 0.27 eV on average (31% of their mean size), and too low in 2. On the same structures the error was 0.26 eV (30%) in HSE06-D3(BJ), 0.28 eV (33%) in rev-vdW-DF2, 0.48 eV (56%) in RPBE. Of 5 differences over 0.3 eV between those cases, r²SCAN+rVV10 had the right sign in 3, and was off by 0.45 eV (55%) on average. One reference was measured in supercritical CO₂, and one is our slope through two measured rates. No barrier of a metal precursor, or on a nitride, was checked. As a rough test of energies, one molecule's ligand exchanges in r²SCAN+rVV10 released this share of a whole cycle's measured heat, which includes the film's condensation: 72% for Al₂O₃. These checks, and any counts of repeated searches, are from calculations in our DFT code, another code. On our DFT code's structures for 81 cases, VASP's barriers and energies differed from that code's by a mean 0.016 eV in r²SCAN+rVV10 (1.4% of their mean size), by 0.009 eV or less in HSE06-D3(BJ) and RPBE (under 1%), and by 0.031 eV in rev-vdW-DF2 (3%). In the 38 quickest of 64 cases that were repeated whole, r²SCAN+rVV10's values differed by a median 0.013 eV (1%). But three of those searches ended with another path or site, and had values up to fourfold, or 1.5 eV, apart. RPBE has no dispersion term, so can put a state that dispersion binds, as it does a large adsorbed molecule, far too high. The methods' agreement is therefore also counted without it. A value “on a cluster” is a hybrid's on the slab, corrected to the named method on a cluster that is cut from it, and so isn't independent of that hybrid's."}, {"for": ["Al₂Cl₆"], "about": "Plane-wave PAW DFT on slabs in VASP 6.6.1, with no zero-point terms. A learned potential proposed the structures, r²SCAN+rVV10 converged them, and any other method is a single point on those. This sort of step missed our check against measurements. Against 4 measured apparent activation energies, of silanes with silica's OH and of water with Al–CH₃, with zero-point terms added, r²SCAN+rVV10 was off by 0.27 eV on average (31% of their mean size), and too low in 2. On the same structures the error was 0.26 eV (30%) in HSE06-D3(BJ), 0.28 eV (33%) in rev-vdW-DF2, 0.48 eV (56%) in RPBE. Of 5 differences over 0.3 eV between those cases, r²SCAN+rVV10 had the right sign in 3, and was off by 0.45 eV (55%) on average. One reference was measured in supercritical CO₂, and one is our slope through two measured rates. No barrier of a metal precursor, or on a nitride, was checked. As a rough test of energies, one molecule's ligand exchanges in r²SCAN+rVV10 released this share of a whole cycle's measured heat, which includes the film's condensation: 72% for Al₂O₃. These checks, and any counts of repeated searches, are from calculations in our DFT code, another code. On our DFT code's structures for 81 cases, VASP's barriers and energies differed from that code's by a mean 0.016 eV in r²SCAN+rVV10 (1.4% of their mean size), by 0.009 eV or less in HSE06-D3(BJ) and RPBE (under 1%), and by 0.031 eV in rev-vdW-DF2 (3%). In the 38 quickest of 64 cases that were repeated whole, r²SCAN+rVV10's values differed by a median 0.013 eV (1%). But three of those searches ended with another path or site, and had values up to fourfold, or 1.5 eV, apart. RPBE has no dispersion term, so can put a state that dispersion binds, as it does a large adsorbed molecule, far too high. The methods' agreement is therefore also counted without it."}], "members": [{"member": "AlMe₂Cl monomer", "note": "Its own record lists a doubt. Its saddle is very loose, or another motion's.", "r²SCAN+rVV10": 1.81, "HSE06-D3(BJ)": 1.83, "rev-vdW-DF2": 1.72, "RPBE": 1.68, "ωB97M-V on a cluster": 1.83}, {"member": "Al₂Cl₆", "note": "Its own record lists a doubt. Its saddle is very loose, or another motion's.", "r²SCAN+rVV10": 1.8, "HSE06-D3(BJ)": 1.82, "rev-vdW-DF2": 1.68, "RPBE": 1.93}], "agreement": {"margin": 0.03, "all methods but RPBE and ωB97M-V on a cluster": {"on_each_member's_sign": {"agree": 2, "disagree": 0}, "on_each_pair's_order": {"agree": 0, "disagree": 0, "too_close_to_tell": 1}}, "all methods": {"on_each_member's_sign": {"agree": 2, "disagree": 0}, "on_each_pair's_order": {"agree": 0, "disagree": 1}}, "HSE06-D3(BJ) against r²SCAN+rVV10": {"on_each_member's_sign": {"agree": 2, "disagree": 0}, "on_each_pair's_order": {"agree": 0, "disagree": 0, "too_close_to_tell": 1}, "mean_difference": 0.02, "mean_absolute_difference_as_percent_of_the_mean_size": 1.1, "mean_absolute_difference_in_changes_between_members_as_percent_of_their_mean_size": null}, "rev-vdW-DF2 against r²SCAN+rVV10": {"on_each_member's_sign": {"agree": 2, "disagree": 0}, "on_each_pair's_order": {"agree": 0, "disagree": 0, "too_close_to_tell": 1}, "mean_difference": -0.105, "mean_absolute_difference_as_percent_of_the_mean_size": 5.8, "mean_absolute_difference_in_changes_between_members_as_percent_of_their_mean_size": null}, "RPBE against r²SCAN+rVV10": {"on_each_member's_sign": {"agree": 2, "disagree": 0}, "on_each_pair's_order": {"agree": 0, "disagree": 0, "too_close_to_tell": 1}, "mean_difference": 0.0, "mean_absolute_difference_as_percent_of_the_mean_size": 7.2, "mean_absolute_difference_in_changes_between_members_as_percent_of_their_mean_size": null}}}, {"quantity": "the largest rise on the whole way from the reactants to the products, any desorption included, in eV", "methods_and_checks": [{"for": ["AlMe₂Cl monomer"], "about": "Plane-wave PAW DFT on slabs in VASP 6.6.1, with no zero-point terms. A learned potential proposed the structures, r²SCAN+rVV10 converged them, and any other method is a single point on those. This sort of step missed our check against measurements. Against 4 measured apparent activation energies, of silanes with silica's OH and of water with Al–CH₃, with zero-point terms added, r²SCAN+rVV10 was off by 0.27 eV on average (31% of their mean size), and too low in 2. On the same structures the error was 0.26 eV (30%) in HSE06-D3(BJ), 0.28 eV (33%) in rev-vdW-DF2, 0.48 eV (56%) in RPBE. Of 5 differences over 0.3 eV between those cases, r²SCAN+rVV10 had the right sign in 3, and was off by 0.45 eV (55%) on average. One reference was measured in supercritical CO₂, and one is our slope through two measured rates. No barrier of a metal precursor, or on a nitride, was checked. As a rough test of energies, one molecule's ligand exchanges in r²SCAN+rVV10 released this share of a whole cycle's measured heat, which includes the film's condensation: 72% for Al₂O₃. These checks, and any counts of repeated searches, are from calculations in our DFT code, another code. On our DFT code's structures for 81 cases, VASP's barriers and energies differed from that code's by a mean 0.016 eV in r²SCAN+rVV10 (1.4% of their mean size), by 0.009 eV or less in HSE06-D3(BJ) and RPBE (under 1%), and by 0.031 eV in rev-vdW-DF2 (3%). In the 38 quickest of 64 cases that were repeated whole, r²SCAN+rVV10's values differed by a median 0.013 eV (1%). But three of those searches ended with another path or site, and had values up to fourfold, or 1.5 eV, apart. RPBE has no dispersion term, so can put a state that dispersion binds, as it does a large adsorbed molecule, far too high. The methods' agreement is therefore also counted without it. A value “on a cluster” is a hybrid's on the slab, corrected to the named method on a cluster that is cut from it, and so isn't independent of that hybrid's."}, {"for": ["Al₂Cl₆"], "about": "Plane-wave PAW DFT on slabs in VASP 6.6.1, with no zero-point terms. A learned potential proposed the structures, r²SCAN+rVV10 converged them, and any other method is a single point on those. This sort of step missed our check against measurements. Against 4 measured apparent activation energies, of silanes with silica's OH and of water with Al–CH₃, with zero-point terms added, r²SCAN+rVV10 was off by 0.27 eV on average (31% of their mean size), and too low in 2. On the same structures the error was 0.26 eV (30%) in HSE06-D3(BJ), 0.28 eV (33%) in rev-vdW-DF2, 0.48 eV (56%) in RPBE. Of 5 differences over 0.3 eV between those cases, r²SCAN+rVV10 had the right sign in 3, and was off by 0.45 eV (55%) on average. One reference was measured in supercritical CO₂, and one is our slope through two measured rates. No barrier of a metal precursor, or on a nitride, was checked. As a rough test of energies, one molecule's ligand exchanges in r²SCAN+rVV10 released this share of a whole cycle's measured heat, which includes the film's condensation: 72% for Al₂O₃. These checks, and any counts of repeated searches, are from calculations in our DFT code, another code. On our DFT code's structures for 81 cases, VASP's barriers and energies differed from that code's by a mean 0.016 eV in r²SCAN+rVV10 (1.4% of their mean size), by 0.009 eV or less in HSE06-D3(BJ) and RPBE (under 1%), and by 0.031 eV in rev-vdW-DF2 (3%). In the 38 quickest of 64 cases that were repeated whole, r²SCAN+rVV10's values differed by a median 0.013 eV (1%). But three of those searches ended with another path or site, and had values up to fourfold, or 1.5 eV, apart. RPBE has no dispersion term, so can put a state that dispersion binds, as it does a large adsorbed molecule, far too high. The methods' agreement is therefore also counted without it."}], "members": [{"member": "AlMe₂Cl monomer", "note": "Its own record lists a doubt.", "r²SCAN+rVV10": 2.04, "HSE06-D3(BJ)": 2.08, "rev-vdW-DF2": 1.94, "RPBE": 1.68, "ωB97M-V on a cluster": 2.05}, {"member": "Al₂Cl₆", "note": "Its own record lists a doubt. Its saddle is very loose, or another motion's.", "r²SCAN+rVV10": 1.8, "HSE06-D3(BJ)": 1.82, "rev-vdW-DF2": 1.68, "RPBE": 1.93}], "agreement": {"margin": 0.03, "all methods but RPBE and ωB97M-V on a cluster": {"on_each_member's_sign": {"agree": 2, "disagree": 0}, "on_each_pair's_order": {"agree": 1, "disagree": 0}}, "all methods": {"on_each_member's_sign": {"agree": 2, "disagree": 0}, "on_each_pair's_order": {"agree": 0, "disagree": 1}}, "HSE06-D3(BJ) against r²SCAN+rVV10": {"on_each_member's_sign": {"agree": 2, "disagree": 0}, "on_each_pair's_order": {"agree": 1, "disagree": 0}, "mean_difference": 0.03, "mean_absolute_difference_as_percent_of_the_mean_size": 1.6, "mean_absolute_difference_in_changes_between_members_as_percent_of_their_mean_size": 8.3}, "rev-vdW-DF2 against r²SCAN+rVV10": {"on_each_member's_sign": {"agree": 2, "disagree": 0}, "on_each_pair's_order": {"agree": 1, "disagree": 0}, "mean_difference": -0.11, "mean_absolute_difference_as_percent_of_the_mean_size": 5.7, "mean_absolute_difference_in_changes_between_members_as_percent_of_their_mean_size": 8.3}, "RPBE against r²SCAN+rVV10": {"on_each_member's_sign": {"agree": 2, "disagree": 0}, "on_each_pair's_order": {"agree": 0, "disagree": 1}, "mean_difference": -0.115, "mean_absolute_difference_as_percent_of_the_mean_size": 12.8, "mean_absolute_difference_in_changes_between_members_as_percent_of_their_mean_size": 204.2}}}, {"quantity": "the saddle's energy from the gas, in eV", "methods_and_checks": [{"for": ["AlMe₂Cl monomer"], "about": "Plane-wave PAW DFT on slabs in VASP 6.6.1, with no zero-point terms. A learned potential proposed the structures, r²SCAN+rVV10 converged them, and any other method is a single point on those. This sort of step missed our check against measurements. Against 4 measured apparent activation energies, of silanes with silica's OH and of water with Al–CH₃, with zero-point terms added, r²SCAN+rVV10 was off by 0.27 eV on average (31% of their mean size), and too low in 2. On the same structures the error was 0.26 eV (30%) in HSE06-D3(BJ), 0.28 eV (33%) in rev-vdW-DF2, 0.48 eV (56%) in RPBE. Of 5 differences over 0.3 eV between those cases, r²SCAN+rVV10 had the right sign in 3, and was off by 0.45 eV (55%) on average. One reference was measured in supercritical CO₂, and one is our slope through two measured rates. No barrier of a metal precursor, or on a nitride, was checked. As a rough test of energies, one molecule's ligand exchanges in r²SCAN+rVV10 released this share of a whole cycle's measured heat, which includes the film's condensation: 72% for Al₂O₃. These checks, and any counts of repeated searches, are from calculations in our DFT code, another code. On our DFT code's structures for 81 cases, VASP's barriers and energies differed from that code's by a mean 0.016 eV in r²SCAN+rVV10 (1.4% of their mean size), by 0.009 eV or less in HSE06-D3(BJ) and RPBE (under 1%), and by 0.031 eV in rev-vdW-DF2 (3%). In the 38 quickest of 64 cases that were repeated whole, r²SCAN+rVV10's values differed by a median 0.013 eV (1%). But three of those searches ended with another path or site, and had values up to fourfold, or 1.5 eV, apart. RPBE has no dispersion term, so can put a state that dispersion binds, as it does a large adsorbed molecule, far too high. The methods' agreement is therefore also counted without it. A value “on a cluster” is a hybrid's on the slab, corrected to the named method on a cluster that is cut from it, and so isn't independent of that hybrid's."}, {"for": ["Al₂Cl₆"], "about": "Plane-wave PAW DFT on slabs in VASP 6.6.1, with no zero-point terms. A learned potential proposed the structures, r²SCAN+rVV10 converged them, and any other method is a single point on those. This sort of step missed our check against measurements. Against 4 measured apparent activation energies, of silanes with silica's OH and of water with Al–CH₃, with zero-point terms added, r²SCAN+rVV10 was off by 0.27 eV on average (31% of their mean size), and too low in 2. On the same structures the error was 0.26 eV (30%) in HSE06-D3(BJ), 0.28 eV (33%) in rev-vdW-DF2, 0.48 eV (56%) in RPBE. Of 5 differences over 0.3 eV between those cases, r²SCAN+rVV10 had the right sign in 3, and was off by 0.45 eV (55%) on average. One reference was measured in supercritical CO₂, and one is our slope through two measured rates. No barrier of a metal precursor, or on a nitride, was checked. As a rough test of energies, one molecule's ligand exchanges in r²SCAN+rVV10 released this share of a whole cycle's measured heat, which includes the film's condensation: 72% for Al₂O₃. These checks, and any counts of repeated searches, are from calculations in our DFT code, another code. On our DFT code's structures for 81 cases, VASP's barriers and energies differed from that code's by a mean 0.016 eV in r²SCAN+rVV10 (1.4% of their mean size), by 0.009 eV or less in HSE06-D3(BJ) and RPBE (under 1%), and by 0.031 eV in rev-vdW-DF2 (3%). In the 38 quickest of 64 cases that were repeated whole, r²SCAN+rVV10's values differed by a median 0.013 eV (1%). But three of those searches ended with another path or site, and had values up to fourfold, or 1.5 eV, apart. RPBE has no dispersion term, so can put a state that dispersion binds, as it does a large adsorbed molecule, far too high. The methods' agreement is therefore also counted without it."}], "members": [{"member": "AlMe₂Cl monomer", "note": "Its own record lists a doubt. Its saddle is very loose, or another motion's.", "r²SCAN+rVV10": 0.0, "HSE06-D3(BJ)": -0.07, "rev-vdW-DF2": 0.08, "RPBE": 0.88, "ωB97M-V on a cluster": -0.03}, {"member": "Al₂Cl₆", "note": "Its own record lists a doubt. Its saddle is very loose, or another motion's.", "r²SCAN+rVV10": -0.3, "HSE06-D3(BJ)": -0.51, "rev-vdW-DF2": -0.27, "RPBE": 1.14}], "agreement": {"margin": 0.03, "all methods but RPBE and ωB97M-V on a cluster": {"on_each_member's_sign": {"agree": 1, "disagree": 1}, "on_each_pair's_order": {"agree": 1, "disagree": 0}}, "all methods": {"on_each_member's_sign": {"agree": 0, "disagree": 2}, "on_each_pair's_order": {"agree": 0, "disagree": 1}}, "HSE06-D3(BJ) against r²SCAN+rVV10": {"on_each_member's_sign": {"agree": 1, "disagree": 0, "too_close_to_tell": 1}, "on_each_pair's_order": {"agree": 1, "disagree": 0}, "mean_difference": -0.14, "mean_absolute_difference_as_percent_of_the_mean_size": 93.3, "mean_absolute_difference_in_changes_between_members_as_percent_of_their_mean_size": 46.7}, "rev-vdW-DF2 against r²SCAN+rVV10": {"on_each_member's_sign": {"agree": 1, "disagree": 0, "too_close_to_tell": 1}, "on_each_pair's_order": {"agree": 1, "disagree": 0}, "mean_difference": 0.055, "mean_absolute_difference_as_percent_of_the_mean_size": 36.7, "mean_absolute_difference_in_changes_between_members_as_percent_of_their_mean_size": 16.7}, "RPBE against r²SCAN+rVV10": {"on_each_member's_sign": {"agree": 0, "disagree": 1, "too_close_to_tell": 1}, "on_each_pair's_order": {"agree": 0, "disagree": 1}, "mean_difference": 1.16, "mean_absolute_difference_as_percent_of_the_mean_size": 773.3, "mean_absolute_difference_in_changes_between_members_as_percent_of_their_mean_size": 186.7}}}, {"quantity": "the adsorption energy, in eV", "methods_and_checks": [{"for": ["AlMe₂Cl monomer"], "about": "Plane-wave PAW DFT on slabs in VASP 6.6.1, with no zero-point terms. A learned potential proposed the structures, r²SCAN+rVV10 converged them, and any other method is a single point on those. This sort of step missed our check against measurements. Against 4 measured apparent activation energies, of silanes with silica's OH and of water with Al–CH₃, with zero-point terms added, r²SCAN+rVV10 was off by 0.27 eV on average (31% of their mean size), and too low in 2. On the same structures the error was 0.26 eV (30%) in HSE06-D3(BJ), 0.28 eV (33%) in rev-vdW-DF2, 0.48 eV (56%) in RPBE. Of 5 differences over 0.3 eV between those cases, r²SCAN+rVV10 had the right sign in 3, and was off by 0.45 eV (55%) on average. One reference was measured in supercritical CO₂, and one is our slope through two measured rates. No barrier of a metal precursor, or on a nitride, was checked. As a rough test of energies, one molecule's ligand exchanges in r²SCAN+rVV10 released this share of a whole cycle's measured heat, which includes the film's condensation: 72% for Al₂O₃. These checks, and any counts of repeated searches, are from calculations in our DFT code, another code. On our DFT code's structures for 81 cases, VASP's barriers and energies differed from that code's by a mean 0.016 eV in r²SCAN+rVV10 (1.4% of their mean size), by 0.009 eV or less in HSE06-D3(BJ) and RPBE (under 1%), and by 0.031 eV in rev-vdW-DF2 (3%). In the 38 quickest of 64 cases that were repeated whole, r²SCAN+rVV10's values differed by a median 0.013 eV (1%). But three of those searches ended with another path or site, and had values up to fourfold, or 1.5 eV, apart. RPBE has no dispersion term, so can put a state that dispersion binds, as it does a large adsorbed molecule, far too high. The methods' agreement is therefore also counted without it. A value “on a cluster” is a hybrid's on the slab, corrected to the named method on a cluster that is cut from it, and so isn't independent of that hybrid's."}, {"for": ["Al₂Cl₆"], "about": "Plane-wave PAW DFT on slabs in VASP 6.6.1, with no zero-point terms. A learned potential proposed the structures, r²SCAN+rVV10 converged them, and any other method is a single point on those. This sort of step missed our check against measurements. Against 4 measured apparent activation energies, of silanes with silica's OH and of water with Al–CH₃, with zero-point terms added, r²SCAN+rVV10 was off by 0.27 eV on average (31% of their mean size), and too low in 2. On the same structures the error was 0.26 eV (30%) in HSE06-D3(BJ), 0.28 eV (33%) in rev-vdW-DF2, 0.48 eV (56%) in RPBE. Of 5 differences over 0.3 eV between those cases, r²SCAN+rVV10 had the right sign in 3, and was off by 0.45 eV (55%) on average. One reference was measured in supercritical CO₂, and one is our slope through two measured rates. No barrier of a metal precursor, or on a nitride, was checked. As a rough test of energies, one molecule's ligand exchanges in r²SCAN+rVV10 released this share of a whole cycle's measured heat, which includes the film's condensation: 72% for Al₂O₃. These checks, and any counts of repeated searches, are from calculations in our DFT code, another code. On our DFT code's structures for 81 cases, VASP's barriers and energies differed from that code's by a mean 0.016 eV in r²SCAN+rVV10 (1.4% of their mean size), by 0.009 eV or less in HSE06-D3(BJ) and RPBE (under 1%), and by 0.031 eV in rev-vdW-DF2 (3%). In the 38 quickest of 64 cases that were repeated whole, r²SCAN+rVV10's values differed by a median 0.013 eV (1%). But three of those searches ended with another path or site, and had values up to fourfold, or 1.5 eV, apart. RPBE has no dispersion term, so can put a state that dispersion binds, as it does a large adsorbed molecule, far too high. The methods' agreement is therefore also counted without it."}], "members": [{"member": "AlMe₂Cl monomer", "note": "Its own record lists a doubt.", "r²SCAN+rVV10": -1.8, "HSE06-D3(BJ)": -1.9, "rev-vdW-DF2": -1.64, "RPBE": -0.81, "ωB97M-V on a cluster": -1.86}, {"member": "Al₂Cl₆", "note": "Its own record lists a doubt.", "r²SCAN+rVV10": -2.1, "HSE06-D3(BJ)": -2.32, "rev-vdW-DF2": -1.95, "RPBE": -0.78}], "agreement": {"margin": 0.03, "all methods but RPBE and ωB97M-V on a cluster": {"on_each_member's_sign": {"agree": 2, "disagree": 0}, "on_each_pair's_order": {"agree": 1, "disagree": 0}}, "all methods": {"on_each_member's_sign": {"agree": 2, "disagree": 0}, "on_each_pair's_order": {"agree": 0, "disagree": 0, "too_close_to_tell": 1}}, "HSE06-D3(BJ) against r²SCAN+rVV10": {"on_each_member's_sign": {"agree": 2, "disagree": 0}, "on_each_pair's_order": {"agree": 1, "disagree": 0}, "mean_difference": -0.16, "mean_absolute_difference_as_percent_of_the_mean_size": 8.2, "mean_absolute_difference_in_changes_between_members_as_percent_of_their_mean_size": 40.0}, "rev-vdW-DF2 against r²SCAN+rVV10": {"on_each_member's_sign": {"agree": 2, "disagree": 0}, "on_each_pair's_order": {"agree": 1, "disagree": 0}, "mean_difference": 0.155, "mean_absolute_difference_as_percent_of_the_mean_size": 7.9, "mean_absolute_difference_in_changes_between_members_as_percent_of_their_mean_size": 3.3}, "RPBE against r²SCAN+rVV10": {"on_each_member's_sign": {"agree": 2, "disagree": 0}, "on_each_pair's_order": {"agree": 0, "disagree": 0, "too_close_to_tell": 1}, "mean_difference": 1.16, "mean_absolute_difference_as_percent_of_the_mean_size": 59.2, "mean_absolute_difference_in_changes_between_members_as_percent_of_their_mean_size": 110.0}}}, {"quantity": "the reaction energy, in eV", "methods_and_checks": [{"for": ["AlMe₂Cl monomer"], "about": "Plane-wave PAW DFT on slabs in VASP 6.6.1, with no zero-point terms. A learned potential proposed the structures, r²SCAN+rVV10 converged them, and any other method is a single point on those. This sort of step missed our check against measurements. Against 4 measured apparent activation energies, of silanes with silica's OH and of water with Al–CH₃, with zero-point terms added, r²SCAN+rVV10 was off by 0.27 eV on average (31% of their mean size), and too low in 2. On the same structures the error was 0.26 eV (30%) in HSE06-D3(BJ), 0.28 eV (33%) in rev-vdW-DF2, 0.48 eV (56%) in RPBE. Of 5 differences over 0.3 eV between those cases, r²SCAN+rVV10 had the right sign in 3, and was off by 0.45 eV (55%) on average. One reference was measured in supercritical CO₂, and one is our slope through two measured rates. No barrier of a metal precursor, or on a nitride, was checked. As a rough test of energies, one molecule's ligand exchanges in r²SCAN+rVV10 released this share of a whole cycle's measured heat, which includes the film's condensation: 72% for Al₂O₃. These checks, and any counts of repeated searches, are from calculations in our DFT code, another code. On our DFT code's structures for 81 cases, VASP's barriers and energies differed from that code's by a mean 0.016 eV in r²SCAN+rVV10 (1.4% of their mean size), by 0.009 eV or less in HSE06-D3(BJ) and RPBE (under 1%), and by 0.031 eV in rev-vdW-DF2 (3%). In the 38 quickest of 64 cases that were repeated whole, r²SCAN+rVV10's values differed by a median 0.013 eV (1%). But three of those searches ended with another path or site, and had values up to fourfold, or 1.5 eV, apart. RPBE has no dispersion term, so can put a state that dispersion binds, as it does a large adsorbed molecule, far too high. The methods' agreement is therefore also counted without it. A value “on a cluster” is a hybrid's on the slab, corrected to the named method on a cluster that is cut from it, and so isn't independent of that hybrid's."}, {"for": ["Al₂Cl₆"], "about": "Plane-wave PAW DFT on slabs in VASP 6.6.1, with no zero-point terms. A learned potential proposed the structures, r²SCAN+rVV10 converged them, and any other method is a single point on those. This sort of step missed our check against measurements. Against 4 measured apparent activation energies, of silanes with silica's OH and of water with Al–CH₃, with zero-point terms added, r²SCAN+rVV10 was off by 0.27 eV on average (31% of their mean size), and too low in 2. On the same structures the error was 0.26 eV (30%) in HSE06-D3(BJ), 0.28 eV (33%) in rev-vdW-DF2, 0.48 eV (56%) in RPBE. Of 5 differences over 0.3 eV between those cases, r²SCAN+rVV10 had the right sign in 3, and was off by 0.45 eV (55%) on average. One reference was measured in supercritical CO₂, and one is our slope through two measured rates. No barrier of a metal precursor, or on a nitride, was checked. As a rough test of energies, one molecule's ligand exchanges in r²SCAN+rVV10 released this share of a whole cycle's measured heat, which includes the film's condensation: 72% for Al₂O₃. These checks, and any counts of repeated searches, are from calculations in our DFT code, another code. On our DFT code's structures for 81 cases, VASP's barriers and energies differed from that code's by a mean 0.016 eV in r²SCAN+rVV10 (1.4% of their mean size), by 0.009 eV or less in HSE06-D3(BJ) and RPBE (under 1%), and by 0.031 eV in rev-vdW-DF2 (3%). In the 38 quickest of 64 cases that were repeated whole, r²SCAN+rVV10's values differed by a median 0.013 eV (1%). But three of those searches ended with another path or site, and had values up to fourfold, or 1.5 eV, apart. RPBE has no dispersion term, so can put a state that dispersion binds, as it does a large adsorbed molecule, far too high. The methods' agreement is therefore also counted without it."}], "members": [{"member": "AlMe₂Cl monomer", "note": "Its own record lists a doubt. In RPBE another of its products lies lower.", "r²SCAN+rVV10": 0.14, "HSE06-D3(BJ)": 0.05, "rev-vdW-DF2": 0.24, "RPBE": 1.18}, {"member": "Al₂Cl₆", "note": "Its own record lists a doubt.", "r²SCAN+rVV10": -1.22, "HSE06-D3(BJ)": -1.52, "rev-vdW-DF2": -1.15, "RPBE": -0.06}], "agreement": {"margin": 0.03, "all methods but RPBE": {"on_each_member's_sign": {"agree": 2, "disagree": 0}, "on_each_pair's_order": {"agree": 1, "disagree": 0}}, "all methods": {"on_each_member's_sign": {"agree": 2, "disagree": 0}, "on_each_pair's_order": {"agree": 1, "disagree": 0}}, "HSE06-D3(BJ) against r²SCAN+rVV10": {"on_each_member's_sign": {"agree": 2, "disagree": 0}, "on_each_pair's_order": {"agree": 1, "disagree": 0}, "mean_difference": -0.195, "mean_absolute_difference_as_percent_of_the_mean_size": 28.7, "mean_absolute_difference_in_changes_between_members_as_percent_of_their_mean_size": 15.4}, "rev-vdW-DF2 against r²SCAN+rVV10": {"on_each_member's_sign": {"agree": 2, "disagree": 0}, "on_each_pair's_order": {"agree": 1, "disagree": 0}, "mean_difference": 0.085, "mean_absolute_difference_as_percent_of_the_mean_size": 12.5, "mean_absolute_difference_in_changes_between_members_as_percent_of_their_mean_size": 2.2}, "RPBE against r²SCAN+rVV10": {"on_each_member's_sign": {"agree": 2, "disagree": 0}, "on_each_pair's_order": {"agree": 1, "disagree": 0}, "mean_difference": 1.1, "mean_absolute_difference_as_percent_of_the_mean_size": 161.8, "mean_absolute_difference_in_changes_between_members_as_percent_of_their_mean_size": 8.8}}}]}